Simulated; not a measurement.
{"series": "A molecule breaks one of a surface atom's bonds (the etchant: HF; the proton's relay: H₂O; the surface: Si₀.₅Ge₀.₅(100)-(2×1), with one H on each dimer atom; the site: 2; the atom's end groups: F; the atom's bonds to the solid: 3; the kind of bond: one to the solid)", "what_changes": "the bond", "about": "These values are gathered from the members' own records, and the series may have further members that aren't given here. A pair of members is compared in the methods that have both. The methods disagree on it if two put it in opposite orders, each by more than any stated margin, and it's otherwise too close to tell if one is within that margin. Signs are counted likewise. A percentage is null where the mean size is within the margin. Agreement between methods doesn't show that they're right.", "quantities": [{"quantity": "the adsorption energy, in eV", "methods_and_checks": ["Plane-wave PAW DFT on slabs in VASP 6.6.1, with no zero-point terms. A learned potential proposed the structures, r²SCAN+rVV10 converged them, and any other method is a single point on those. Where 17 saddles from the same search were set against experiments, mostly for small molecules on silicon and metals, r²SCAN+rVV10's energy from the gas was off by 0.38 eV on average (70% of their mean size), and too low in 16. Against seven measured activation energies of eliminations from silanes, halodisilanes and germanes in the gas, r²SCAN+rVV10 with zero-point terms was off by 0.18 eV on average (8%), and missed our mark on the changes between like reactions (0.28 eV off, or about 100% of their mean size). On those molecules ωB97M-V (7%) and CCSD(T) (5%) met our marks. The highest step of one atom's removal didn't predict the measured activation energies of eight whole etches of Si and SiO₂, and missed our mark. Three of those, all by halogens or their atoms, had a stage for which no path to a stable product was found, and the other five were off by 0.8 eV on average (about 80%). These checks, and any counts of repeated searches, are from calculations in our DFT code, another code. The quickest 26 of 28 steps that were searched afresh in both codes had the same sort of outcome, though in one a search found only a part of the path. Their r²SCAN+rVV10 barriers and other energies differed by a mean 0.018 eV (under 2%), and by at most 0.05 eV but for two reaction energies (0.13 and 0.28 eV), whose searches probably found different products. The other 2 weren't compared. RPBE has no dispersion term, so can put a state that dispersion binds, as it does a large adsorbed molecule, far too high. The methods' agreement is therefore also counted without it. A value “on a cluster” is a hybrid's on the slab, corrected to the named method on a cluster that is cut from it, and so isn't independent of that hybrid's."], "members": [{"member": "to *Ge (a back bond)", "note": "Its own record lists a doubt. Its path starts with one bond already parted, for which no saddle was located.", "r²SCAN+rVV10": -0.92, "HSE06-D3(BJ)": -0.82, "rev-vdW-DF2": -0.84, "RPBE": -0.26, "ωB97M-V on a cluster": -0.8}, {"member": "to *Si (a back bond)", "note": "Its own record lists a doubt.", "r²SCAN+rVV10": -0.93, "HSE06-D3(BJ)": -0.84, "rev-vdW-DF2": -0.88, "RPBE": -0.33, "ωB97M-V on a cluster": -0.82}], "agreement": {"margin": 0.03, "all methods but RPBE and ωB97M-V on a cluster": {"on_each_member's_sign": {"agree": 2, "disagree": 0}, "on_each_pair's_order": {"agree": 0, "disagree": 0, "too_close_to_tell": 1}}, "all methods": {"on_each_member's_sign": {"agree": 2, "disagree": 0}, "on_each_pair's_order": {"agree": 0, "disagree": 0, "too_close_to_tell": 1}}, "HSE06-D3(BJ) against r²SCAN+rVV10": {"on_each_member's_sign": {"agree": 2, "disagree": 0}, "on_each_pair's_order": {"agree": 0, "disagree": 0, "too_close_to_tell": 1}, "mean_difference": 0.095, "mean_absolute_difference_as_percent_of_the_mean_size": 10.3, "mean_absolute_difference_in_changes_between_members_as_percent_of_their_mean_size": null}, "rev-vdW-DF2 against r²SCAN+rVV10": {"on_each_member's_sign": {"agree": 2, "disagree": 0}, "on_each_pair's_order": {"agree": 0, "disagree": 0, "too_close_to_tell": 1}, "mean_difference": 0.065, "mean_absolute_difference_as_percent_of_the_mean_size": 7.0, "mean_absolute_difference_in_changes_between_members_as_percent_of_their_mean_size": null}, "RPBE against r²SCAN+rVV10": {"on_each_member's_sign": {"agree": 2, "disagree": 0}, "on_each_pair's_order": {"agree": 0, "disagree": 0, "too_close_to_tell": 1}, "mean_difference": 0.63, "mean_absolute_difference_as_percent_of_the_mean_size": 68.1, "mean_absolute_difference_in_changes_between_members_as_percent_of_their_mean_size": null}, "ωB97M-V on a cluster against r²SCAN+rVV10": {"on_each_member's_sign": {"agree": 2, "disagree": 0}, "on_each_pair's_order": {"agree": 0, "disagree": 0, "too_close_to_tell": 1}, "mean_difference": 0.115, "mean_absolute_difference_as_percent_of_the_mean_size": 12.4, "mean_absolute_difference_in_changes_between_members_as_percent_of_their_mean_size": null}}}, {"quantity": "the reaction energy, in eV", "methods_and_checks": ["Plane-wave PAW DFT on slabs in VASP 6.6.1, with no zero-point terms. A learned potential proposed the structures, r²SCAN+rVV10 converged them, and any other method is a single point on those. Where 17 saddles from the same search were set against experiments, mostly for small molecules on silicon and metals, r²SCAN+rVV10's energy from the gas was off by 0.38 eV on average (70% of their mean size), and too low in 16. Against seven measured activation energies of eliminations from silanes, halodisilanes and germanes in the gas, r²SCAN+rVV10 with zero-point terms was off by 0.18 eV on average (8%), and missed our mark on the changes between like reactions (0.28 eV off, or about 100% of their mean size). On those molecules ωB97M-V (7%) and CCSD(T) (5%) met our marks. The highest step of one atom's removal didn't predict the measured activation energies of eight whole etches of Si and SiO₂, and missed our mark. Three of those, all by halogens or their atoms, had a stage for which no path to a stable product was found, and the other five were off by 0.8 eV on average (about 80%). These checks, and any counts of repeated searches, are from calculations in our DFT code, another code. The quickest 26 of 28 steps that were searched afresh in both codes had the same sort of outcome, though in one a search found only a part of the path. Their r²SCAN+rVV10 barriers and other energies differed by a mean 0.018 eV (under 2%), and by at most 0.05 eV but for two reaction energies (0.13 and 0.28 eV), whose searches probably found different products. The other 2 weren't compared. RPBE has no dispersion term, so can put a state that dispersion binds, as it does a large adsorbed molecule, far too high. The methods' agreement is therefore also counted without it. A value “on a cluster” is a hybrid's on the slab, corrected to the named method on a cluster that is cut from it, and so isn't independent of that hybrid's."], "members": [{"member": "to *Ge (a back bond)", "note": "Its own record lists a doubt.", "r²SCAN+rVV10": -0.71, "HSE06-D3(BJ)": -0.5, "rev-vdW-DF2": -0.54, "RPBE": -0.17, "ωB97M-V on a cluster": -0.67}, {"member": "to *Si (a back bond)", "note": "Its own record lists a doubt.", "r²SCAN+rVV10": -0.98, "HSE06-D3(BJ)": -0.75, "rev-vdW-DF2": -0.84, "RPBE": -0.49, "ωB97M-V on a cluster": -0.98}], "agreement": {"margin": 0.03, "all methods but RPBE and ωB97M-V on a cluster": {"on_each_member's_sign": {"agree": 2, "disagree": 0}, "on_each_pair's_order": {"agree": 1, "disagree": 0}}, "all methods": {"on_each_member's_sign": {"agree": 2, "disagree": 0}, "on_each_pair's_order": {"agree": 1, "disagree": 0}}, "HSE06-D3(BJ) against r²SCAN+rVV10": {"on_each_member's_sign": {"agree": 2, "disagree": 0}, "on_each_pair's_order": {"agree": 1, "disagree": 0}, "mean_difference": 0.22, "mean_absolute_difference_as_percent_of_the_mean_size": 26.0, "mean_absolute_difference_in_changes_between_members_as_percent_of_their_mean_size": 7.4}, "rev-vdW-DF2 against r²SCAN+rVV10": {"on_each_member's_sign": {"agree": 2, "disagree": 0}, "on_each_pair's_order": {"agree": 1, "disagree": 0}, "mean_difference": 0.155, "mean_absolute_difference_as_percent_of_the_mean_size": 18.3, "mean_absolute_difference_in_changes_between_members_as_percent_of_their_mean_size": 11.1}, "RPBE against r²SCAN+rVV10": {"on_each_member's_sign": {"agree": 2, "disagree": 0}, "on_each_pair's_order": {"agree": 1, "disagree": 0}, "mean_difference": 0.515, "mean_absolute_difference_as_percent_of_the_mean_size": 60.9, "mean_absolute_difference_in_changes_between_members_as_percent_of_their_mean_size": 18.5}, "ωB97M-V on a cluster against r²SCAN+rVV10": {"on_each_member's_sign": {"agree": 2, "disagree": 0}, "on_each_pair's_order": {"agree": 1, "disagree": 0}, "mean_difference": 0.02, "mean_absolute_difference_as_percent_of_the_mean_size": 2.4, "mean_absolute_difference_in_changes_between_members_as_percent_of_their_mean_size": 14.8}}}]}